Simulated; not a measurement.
{"film": "amorphous In–W oxide (In:W = 5:1)", "defect": "a proton", "series": "Protons in whole cells of amorphous oxides, from film to film", "method": "Plane-wave PAW DFT in our DFT code, at the one k-point (¼, ¼, ¼) and at the film's own fixed lattice. r²SCAN found the structures, with the middle of a smooth cutoff at 330 eV in the searches and then at 540 eV. HSE06, DD-PBE0 and HISS are single points at those structures, at 510 eV. DD-PBE0 has 1/ε∞ = 0.258 of exact exchange, by the film's calculated ε∞, and HISS is a double range-separated hybrid. An even number of electrons was relaxed without spin, and then tested for a lower magnetic state in r²SCAN, but in the hybrids' single points only where W has about a fifth or more of r²SCAN's highest filled level. \"HSE06, relaxed\" has each structure converged again in HSE06. The search alone was at the k-point (½, ½, ½). A site is named by the metals about its O in the perfect film. The proton was relaxed from three starts on every O, and from more on the lower ones, with no anneal of the film. The hydride was relaxed in holes throughout the cell, and again about the lowest. No search was made for single electrons on one or two W ions, which r²SCAN may not hold. A minimum or a hop wasn't kept if its atoms that move over 0.5 Å are 20 or more, and form a chain across the cell, and so join their own images. A glass can relax for good when it's disturbed. So at low or limiting minima the defect was undone and the film relaxed, and any gain of over 0.05 eV was added back there, and at each minimum that is nearer to that film than to the first. That test can miss a gain, so a low site may still owe some of its depth to one. It can also find a gain that a form hadn't taken, which puts that form too high. At −1, H was also searched throughout the cell as a hydroxyl beside two electrons that metals trap, mostly by drawing two metals together as the O between them made way, or by making room for a lone pair on any Sn, Sb or Ge. That search was at (¼, ¼, ¼), and passed over any form whose undoing left the glass itself lower. Each such form has its own correction for images. It had no hops, so how fast it arises is unknown. The table's energies are r²SCAN single points at 540 eV on the search's structures. An O's lowest minimum may also be one that the search for hops came upon, and the low sites were searched hardest. The cell's lowest were relaxed again at 540 eV. A formation energy has the Fermi level at the same method's conduction edge, with the atoms at rest, counts O from ½O₂ and H from ½H₂, and has Kumagai and Oba's correction for a charge's images, as the mean over the cell's converged structures at that charge. The level is the Fermi level at which the lowest forms that were found at the two charges tie, wherever they lie in the cell. It's counted from that edge, so one in the gap is negative. Lengths, charges and harmonic wavenumbers are r²SCAN's. A metal counts as bonded to O and to H within 2.65 and 2.45 Å for In and 2.55 and 2.25 Å for W. A bond to O is broken or made if it passes that by 0.15 Å on both sides.", "film's_making": "The film is modelled by 6 cubic and periodic cells of 165 atoms, with no surface and no hydrogen of their own. They're fully oxidised (In at +3, W at +6), so no cation dopes them, and they have no carriers. A learned potential cooled each from a melt, at 30 K/ps from 1,900 to 700 K, at no pressure. Its cations began mixed at random, and cells so small can't show whether they would separate. r²SCAN relaxed the cells to zero pressure, though a cube keeps a shear stress, mostly of 1 to 2 GPa, and aged them: it put a vacancy (neutral, and +2) or a proton at each O, or a hydride beside each metal atom, relaxed, undid that and relaxed again, and kept forms that were over 0.04 eV lower with no O–O or metal–metal bond. A wider search can still find lower ones. A sputtered or ALD film isn't made so, and its structure may differ.", "known_errors": "The following tests are of the same methods in amorphous In–Ga–Zn oxides, and not in this film. In six cells of different compositions, r²SCAN's search for the proton went on with more starts at every O and about 70% more hops, which lowered the lowest site in one, by 0.06 eV. An anneal by a learned potential, of 32 ps at up to 900 K, then led to a deeper site in two, by 0.12 and 0.18 eV (9 and 15% of the long-range barrier), or in all six, by up to 0.5, if changes that span the cell count. None of those cells was of lowered density. Some of a site's depth in a hybrid may be a gain of the film's that r²SCAN lacks. The remaining tests were of defects at single sites in such films. Forms in five compositions were relaxed again in cells eight times as large, in r²SCAN at the lower cutoff and with no new search. Some bare vacancies then gave their electrons to the band, and fell by 0.4 to 1.5 eV (30% of r²SCAN's gap or more), so the small cell can hold forms that a film wouldn't. They were all three neutral ones whose filled level lay within 0.3 eV of the conduction edge, three of 13 from there to 0.7, and seven of nine at +1 within 0.6, but none of 13 deeper forms. With electrons kept at the defect, 39 levels moved by 0.05 eV (root mean square; 4% of that gap), and 81 formation energies by 0.06, but 20 others, in which more than five atoms move over 0.5 Å, by 0.18 (15%). At the same structures, 16 r²SCAN levels differed in VASP by 0.04 eV, and 40 formation energies by 0.07 (root mean squares; 3 and 5% of the gap). From each method's conduction edge, 29 levels lay on average 0.57 eV higher in r²SCAN than in the RPA with G₀W₀'s edge, and 0.40 higher in HSE06 (19 and 14% of G₀W₀'s gap). DD-PBE0's and HISS's differed from the RPA's by 2 and 5% of it (root mean squares), though their gaps are 17% wider. Those tests were made before the hydroxyl was searched at −1. With about twice the starts its energy stayed within 0.05 eV at 17 of 24 sites, fell at six, by up to 0.3 eV (about 25% of r²SCAN's gap), and rose at one, by 0.4. A site then also starts from the whole cell's other minima, which lowered about one in eight, by a median of 0.3 eV and up to 1.2. Others may be missed by as much. In cells eight times as large, 20 forms with two electrons trapped beside one H were relaxed again too. Five of the nine whose filled level lay over r²SCAN's conduction edge or within 0.3 eV of it gave them to the band, but none of 11 deeper ones. With their electrons kept, their levels moved by 0.05 eV (root mean square; 3% of r²SCAN's gap). With the hydroxyl, 13 r²SCAN levels differed in VASP by 0.02 eV (2% of the gap), and 11 lay on average 0.57 eV over the RPA's, HSE06's 0.36 over, DD-PBE0's 0.04 under and HISS's 0.06 over (19, 12, 1 and 2% of G₀W₀'s gap). The correction for images puts its whole charge at the H, which by a model of two point charges lowers its level by about 0.02 eV.", "lab_check": "Nothing that this method gives for defects in this film has been checked against measurements. Against six measured amorphous oxides with Sn or Mg, HSE06's gaps were on average 31% too narrow, and HISS's and DD-PBE0's 12 and 15% off (root mean squares). What follows is of the same method in oxides of In, Ga and Zn alone. We found no measured thermodynamic level or formation energy of this defect in an amorphous film, so those and their trends with composition are unchecked. r²SCAN and HSE06 make H a shallow donor in crystalline ZnO, In₂O₃ and β-Ga₂O₃, as H or muonium is observed to be, while DD-PBE0 and HISS put its (+1/−1) level 0.3 eV under β-Ga₂O₃'s conduction edge. In dense amorphous InGaZnO₄ each method makes the lowest H⁺ stabler than the lowest H⁻ up to the conduction edge, in all eight cells, and in HSE06 no neutral atom was stable at any of 58 sites, as measured carriers and muons imply. A hydroxyl beside two trapped electrons, which was searched after that check, is stabler than the cell's lowest H⁺ at the edge in one of them in DD-PBE0 and HISS, and in none in r²SCAN or HSE06. With no bar set, H⁻'s filled level there (at the 50 or so sites where it stood out from the valence band) was on average 27% shallower in HSE06 than a measured state that grows with H but may be OH's, and 3 to 6% deeper in HISS and DD-PBE0. Five of hydrogen's harmonic wavenumbers in crystalline ZnO and In₂O₃ were 5.3% from measured ones in r²SCAN (root mean square, with the stretches' anharmonicity taken out), which just misses our bar of 5%. HSE06's gap of amorphous InGaZnO₄ is 21% under measured ones, and DD-PBE0's and HISS's are 8 to 9% over.", "cell": {"name": "cell 5", "atoms": "In50 W10 O105", "side_Å": 13.17, "film's_density_g/cm³": 6.73, "defects_per_cm³": "4e+20"}, "table_in_r²SCAN": {"columns": "the O and its metals; and at its lowest minimum, H's distances to that O and to the next in Å, the furthest move of an atom of the film in Å, and the energy. Energies are in eV, over the table's lowest.", "rows": ["60 In4 0.980 2.08 0.4 0.66", "61 In3 0.975 2.44 0.4 0.63", "62 In4 0.976 2.27 0.3 0.56", "63 In4 0.990 1.79 1.5 0.57", "64 In3W 0.968 2.13 0.9 1.05", "65 InW2 1.017 1.60 0.7 0.50", "66 In3 0.969 2.53 0.4 0.09", "67 In3 1.008 1.67 0.6 0.32", "68 W2 0.974 2.00 0.2 0.61", "69 InW 0.973 2.39 0.4 1.28", "70 In4 0.992 1.68 0.4 0.54", "71 InW 0.994 1.77 1.0 1.02", "72 In4 0.972 2.46 0.8 0.04", "73 In2W 0.969 2.27 0.3 0.35", "74 In2W 0.998 1.65 0.4 0.68", "75 InW 0.969 2.28 0.4 0.38", "76 In3 0.976 1.98 0.2 0.00", "77 InW2 0.974 2.15 0.7 1.43", "78 In4 0.975 1.95 0.6 0.85", "79 In4 0.972 2.29 0.6 0.92", "80 In4 0.974 2.02 0.3 0.80", "81 In4 0.987 1.79 0.7 0.54", "82 In4 1.008 1.54 1.1 0.13", "83 In3 1.015 1.57 0.9 0.80", "84 InW 0.970 2.26 0.3 0.59", "85 InW 0.986 1.76 0.5 0.93", "86 In4 0.987 1.84 0.8 0.76", "87 In4 0.974 2.10 0.7 0.97", "88 In4 1.022 1.55 0.5 0.93", "89 In2W 0.982 1.70 0.3 0.90", "90 In4 0.993 1.71 0.6 0.55", "91 InW 1.023 1.50 0.2 0.31", "92 In2W 0.997 1.60 0.3 0.39", "93 In2W 1.046 1.53 0.4 0.49", "94 In3W 0.995 1.66 1.0 1.25", "95 In3 0.975 2.31 0.2 0.81", "96 In3W 1.048 1.45 0.6 0.70", "97 In3W 0.988 1.75 0.3 0.87", "98 In4 0.977 1.97 0.6 0.63", "99 In3 0.991 1.72 0.3 0.11", "100 In2W 0.988 1.85 0.4 0.51", "101 In4 0.995 1.73 0.7 0.72", "102 In3 1.000 1.76 0.3 0.06", "103 In3 0.967 2.04 0.2 0.20", "104 In4 0.972 2.06 0.5 0.55", "105 In2W 0.972 2.23 0.4 0.25", "106 In4 0.977 2.29 0.9 0.79", "107 In4 0.982 1.76 0.7 0.15", "108 In2W 0.978 1.78 0.4 0.07", "109 In2W 1.012 1.58 0.9 0.71", "110 In3 0.974 2.06 0.5 0.78", "111 In4 1.026 1.54 0.7 0.76", "112 In3 0.974 2.51 0.2 0.63", "113 InW 0.976 1.86 0.2 0.60", "114 In3W 0.969 2.20 1.0 0.62", "115 In2W 0.971 2.26 0.5 0.43", "116 In3 0.973 1.93 0.3 0.48", "117 In4 0.977 1.88 0.6 0.45", "118 InW 0.971 2.54 0.3 0.66", "119 InW 0.979 1.99 1.2 1.18", "120 In3 1.020 1.54 1.0 0.73", "121 InW 1.010 1.60 0.4 0.27", "122 InW 0.969 2.17 0.7 0.72", "123 In3W 0.974 2.23 0.4 0.54", "125 In4 0.975 2.45 0.8 0.60", "126 In4 0.981 2.02 0.6 0.72", "127 InW 0.976 1.73 0.2 0.49", "128 InW 1.011 1.59 0.4 0.63", "129 In3 0.993 1.76 0.3 0.58", "130 In3 1.004 1.73 0.3 0.08", "132 In4 0.969 2.14 0.4 0.81", "133 InW 0.975 2.15 0.4 0.94", "134 In4 0.992 1.67 0.6 0.99", "135 In3 0.969 2.72 0.3 0.18", "136 InW 0.982 1.90 0.3 0.57", "137 InW 0.986 1.66 0.2 0.37", "138 In2W2 0.972 2.29 0.3 0.89", "139 In3 0.973 2.22 0.3 0.46", "140 In4 1.009 1.62 0.8 0.55", "141 In4 0.988 1.81 0.6 1.13", "142 In3 0.986 1.85 1.1 0.64", "143 In3 0.986 1.82 0.3 0.14", "144 In3 0.980 1.93 0.5 0.44", "145 In2W 1.014 1.68 0.3 0.38", "146 In4 1.009 1.57 0.2 1.25", "147 In3W 0.980 1.92 0.9 1.09", "148 In2W 0.974 2.37 0.4 1.20", "149 In3 0.975 2.45 0.4 0.47", "150 In4 0.978 1.87 0.6 0.36", "151 InW 0.982 2.15 0.3 1.50", "152 InW 0.977 2.03 0.3 0.77", "153 InW2 0.968 2.48 0.3 0.59", "154 InW 1.002 1.59 0.2 0.62", "155 In3 1.005 1.62 0.4 0.01", "156 In2W 0.976 1.96 0.3 0.52", "157 In2W 1.005 1.65 0.5 0.58", "158 In3 0.970 2.86 0.3 0.16", "159 In3W 0.976 2.00 0.7 0.50", "160 InW 1.018 1.65 0.3 0.84", "161 In3 0.977 1.92 0.3 0.60", "162 InW 0.978 1.85 0.2 0.67", "163 In4 0.973 2.16 0.9 1.28", "164 In2W 0.967 2.58 0.3 0.12"], "mean_eV": 0.62, "standard_deviation_eV": 0.33, "mean_by_metals_eV": {"In3": "0.39 at 24 sites", "In2W": "0.50 at 15 sites", "In4": "0.69 at 30 sites", "InW": "0.73 at 21 sites", "In3W": "0.83 at 8 sites", "InW2": "0.84 at 3 sites"}}, "O_on_which_no_minimum_was_kept": {"In2W": 1, "InW": 1}, "cell's_gap_eV": {"r²SCAN": 1.72, "HSE06": 2.72, "DD-PBE0": 3.5, "HISS": 3.62, "HSE06, relaxed": 2.77}, "lowest_at_charge_+1": [{"site": "O 76 (In3)", "its_metals_in_the_perfect_film_(and_how_many_O_each_has)": "In at 2.06 Å (6 O), In at 2.13 Å (6 O), In at 2.14 Å (6 O)", "hydrogen_is": "a hydroxyl", "hydrogen": [{"nearest_O_Å": 0.975, "next_O_Å": 1.98, "between_those_O_Å": 2.9, "nearest_O's_metals": "In at 2.14 Å (6 O), In at 2.27 Å (6 O), In at 2.30 Å (6 O)", "Bader_charge_e": 0.61}], "H's_wavenumbers_cm⁻¹": [3546, 879, 817], "film's_change": {"furthest_move": "In by 0.17 Å"}, "atoms_within_3.5_Å_xyz": "H 0.00 0.00 0.00; O 0.33 -0.64 -0.65; O -0.37 0.72 1.80; O -0.94 2.09 -1.10; In 2.00 -1.69 0.20; O 1.86 1.58 -1.31; O -2.15 -1.79 0.20; In -1.34 -1.22 2.15; In -1.42 2.28 0.96; In 0.99 0.13 -2.68; In -1.21 -2.06 -1.60; O 0.59 -2.19 1.86; O -2.65 -0.11 -2.15", "formation_energy_eV": {"r²SCAN": -0.84, "HSE06": -0.69, "DD-PBE0": -0.35, "HISS": -0.42, "HSE06, relaxed": -0.66}}, {"site": "O 155 (In3)", "its_metals_in_the_perfect_film_(and_how_many_O_each_has)": "In at 2.09 Å (6 O), In at 2.10 Å (6 O), In at 2.16 Å (6 O)", "hydrogen_is": "a hydroxyl", "hydrogen": [{"nearest_O_Å": 1.004, "next_O_Å": 1.63, "between_those_O_Å": 2.63, "nearest_O's_metals": "In at 2.20 Å (6 O), In at 2.21 Å (6 O), In at 2.34 Å (6 O)", "Bader_charge_e": 0.59}], "H's_wavenumbers_cm⁻¹": [2912, 1223, 1172], "film's_change": {"furthest_move": "O by 0.44 Å"}, "atoms_within_3.5_Å_xyz": "H 0.00 0.00 0.00; O -0.32 0.68 -0.67; O 0.50 -1.07 1.12; O 0.51 -1.99 -1.29; In 0.94 2.32 0.08; O -0.46 1.80 1.70; In -2.17 1.09 0.71; In 2.29 -1.16 0.01; In -0.92 -2.39 0.28; In 0.40 -0.22 -2.55; O 2.37 0.97 1.18; In 0.92 0.14 2.68; O 2.50 0.14 -1.65; O -2.28 -1.25 1.58; O -3.41 0.03 -0.71", "formation_energy_eV": {"r²SCAN": -0.83, "HSE06": -0.73, "DD-PBE0": -0.38, "HISS": -0.45, "HSE06, relaxed": -0.7}}, {"site": "O 72 (In4)", "its_metals_in_the_perfect_film_(and_how_many_O_each_has)": "In at 2.13 Å (5 O), In at 2.20 Å (6 O), In at 2.26 Å (6 O), In at 2.42 Å (6 O)", "hydrogen_is": "a hydroxyl", "hydrogen": [{"nearest_O_Å": 0.972, "next_O_Å": 2.46, "between_those_O_Å": 2.93, "nearest_O's_metals": "In at 2.20 Å (5 O), In at 2.33 Å (6 O), In at 2.48 Å (6 O)", "Bader_charge_e": 0.59}], "H's_wavenumbers_cm⁻¹": [3675, 866, 737], "film's_change": {"furthest_move": "In by 0.81 Å", "move_over_0.5_Å": "1 In and 2 O", "bonds_broken": "2 In–O", "bonds_made": "1 In–O"}, "atoms_within_3.5_Å_xyz": "H 0.00 0.00 0.00; O -0.26 -0.46 -0.82; O 2.42 -0.31 0.37; In 1.89 -0.97 -1.56; In -1.56 0.88 -1.99; O -2.19 -0.64 1.49; O -0.58 2.20 1.53; In -2.18 -1.88 -0.18; O 1.80 2.40 0.41; O -0.17 2.47 -2.10; In -2.47 1.44 1.54; O 2.74 1.00 -1.70; O -2.91 -0.67 -1.74; O 1.48 -3.07 -0.70", "formation_energy_eV": {"r²SCAN": -0.8, "HSE06": -0.57, "DD-PBE0": -0.21, "HISS": -0.15, "HSE06, relaxed": -0.61}, "notes": ["Converging it again in HSE06 moved an atom by 0.6 Å, to the same structure as another site, so the two count once in relaxed HSE06."]}], "lowest_H⁻_at_charge_−1,_from_175_starts": [{"hydrogen_is": "H on metal", "hydrogen": [{"nearest_O_Å": 2.525, "its_metals": "In at 1.74 Å (4 O)", "Bader_charge_e": -0.35}], "H's_wavenumbers_cm⁻¹": [1647, 666, 541], "film's_change": {"furthest_move": "W by 0.72 Å", "move_over_0.5_Å": "1 W, 2 O and 1 In"}, "atoms_within_3.5_Å_xyz": "H 0.00 0.00 0.00; In -0.06 -1.49 -0.90; O -2.03 1.30 -0.77; In -0.62 1.84 1.91; O 1.91 -0.55 -1.87; O -2.10 -1.93 -0.48; O 2.25 -1.34 1.28; O -0.16 -2.02 2.18; O -2.10 0.20 2.09; In -3.21 -0.31 0.26; O 0.96 2.89 1.10; O 0.77 -3.22 -0.04; O 0.16 0.45 3.30", "formation_energy_eV": {"r²SCAN": 0.56, "HSE06": 0.42, "DD-PBE0": 0.06, "HISS": 0.08, "HSE06, relaxed": 0.38}}, {"hydrogen_is": "H on metal", "hydrogen": [{"nearest_O_Å": 2.539, "its_metals": "In at 1.80 Å (5 O), In at 1.95 Å (5 O)", "Bader_charge_e": -0.41}], "H's_wavenumbers_cm⁻¹": [1663, 803, 622], "film's_change": {"furthest_move": "In by 1.28 Å", "move_over_0.5_Å": "1 In", "bonds_broken": "1 In–O", "bonds_made": "1 In–O"}, "atoms_within_3.5_Å_xyz": "H 0.00 0.00 0.00; In -0.02 -1.66 -0.69; In -0.54 1.38 1.26; O -1.93 0.86 -1.41; O 1.36 -0.82 -2.06; O -2.12 -0.24 1.55; O 0.18 0.05 2.77; O -0.13 -2.37 1.53; O 1.00 2.58 0.55; O 2.27 -1.78 0.62; O -1.99 -2.23 -0.99; In -3.22 -0.64 -0.33; W -0.99 -1.49 2.88; O -1.98 2.79 0.63", "formation_energy_eV": {"r²SCAN": 0.64, "HSE06": 0.57, "DD-PBE0": 0.22, "HISS": 0.24, "HSE06, relaxed": 0.54}}], "level_(+1/−1)_with_H⁻_alone_at_−1,_from_the_conduction_edge_eV": {"r²SCAN": 0.7, "HSE06": 0.57, "DD-PBE0": 0.22, "HISS": 0.27, "HSE06, relaxed": 0.54}, "methods_agree_on_its_sign": true, "lowest_hydroxyls_beside_two_trapped_electrons_at_charge_−1,_from_306_starts": [{"hydrogen_is": "a hydroxyl", "hydrogen": [{"nearest_O_Å": 0.982, "next_O_Å": 1.79, "between_those_O_Å": 2.73, "nearest_O's_metals": "In at 2.12 Å (5 O), In at 2.25 Å (5 O), In at 2.34 Å (5 O)", "Bader_charge_e": 0.62}], "trapped_electrons": {"of_the_highest_filled_level": "In with 2 O has 22% (and gains 0.79 e), In with 5 O has 12% (and gains 0.32 e)", "closest_of_those_metals": "In–In at 2.86 Å, against 3.75 in the perfect film"}, "H's_wavenumbers_cm⁻¹": [3390, 918, 834], "film's_change": {"furthest_move": "O by 1.73 Å", "move_over_0.5_Å": "3 O and 3 In", "bonds_broken": "5 In–O", "bonds_made": "2 In–O"}, "atoms_within_3.5_Å_xyz": "H 0.00 0.00 0.00; O -0.53 0.66 -0.50; O 1.41 -0.75 0.81; O 0.64 -1.81 -1.59; In 0.59 2.47 -0.50; W 1.87 -2.04 -0.39; In -2.75 0.67 -0.13; In -0.87 0.31 -2.79; O -2.73 -1.26 0.84; O 2.54 1.80 -0.42; O -2.48 -0.70 -1.89; In 1.51 -0.32 2.90; O 0.22 2.97 1.58; O 0.16 2.20 -2.63", "formation_energy_eV": {"r²SCAN": 0.14, "HSE06": -0.22, "DD-PBE0": -0.58, "HISS": -0.61, "HSE06, relaxed": -0.28}}, {"hydrogen_is": "a hydroxyl", "hydrogen": [{"nearest_O_Å": 0.968, "next_O_Å": 2.57, "between_those_O_Å": 3.31, "nearest_O's_metals": "In at 2.10 Å (5 O), In at 2.23 Å (6 O)", "Bader_charge_e": 0.61}], "trapped_electrons": {"of_the_highest_filled_level": "In with 4 O has 21% (and gains 0.65 e), In with 3 O has 15% (and gains 0.51 e)", "closest_of_those_metals": "In–In at 2.70 Å, against 3.65 in the perfect film"}, "H's_wavenumbers_cm⁻¹": [3719, 880, 472], "film's_change": {"furthest_move": "O by 1.32 Å", "move_over_0.5_Å": "11 O and 1 In", "bonds_broken": "9 In–O", "bonds_made": "3 In–O and 1 W–O"}, "atoms_within_3.5_Å_xyz": "H 0.00 0.00 0.00; O -0.12 0.39 0.88; O 1.45 0.62 -2.03; In -1.88 -0.13 1.90; O -1.01 1.02 -2.29; In 1.75 0.92 1.96; O 0.15 -2.52 -1.68; In -0.15 3.07 -0.02; O 2.99 -0.38 0.64; O -2.89 -0.79 -1.02; O 1.70 2.65 0.75; O -3.01 1.44 1.04", "formation_energy_eV": {"r²SCAN": 0.29, "HSE06": 0.28, "DD-PBE0": -0.03, "HISS": 0.35, "HSE06, relaxed": 0.24}}, {"hydrogen_is": "a hydroxyl", "hydrogen": [{"nearest_O_Å": 0.999, "next_O_Å": 1.57, "between_those_O_Å": 2.56, "nearest_O's_metals": "In at 2.17 Å (6 O), In at 2.22 Å (5 O), In at 2.25 Å (6 O)", "Bader_charge_e": 0.62}], "trapped_electrons": {"of_the_highest_filled_level": "In with 5 O has 24% (and gains 0.60 e), In with 4 O has 22% (and gains 0.44 e)", "closest_of_those_metals": "In–In at 3.09 Å, against 4.96 in the perfect film"}, "H's_wavenumbers_cm⁻¹": [2983, 1147, 998], "film's_change": {"furthest_move": "In by 1.17 Å", "move_over_0.5_Å": "2 In, 1 W and 3 O", "bonds_broken": "1 In–O"}, "atoms_within_3.5_Å_xyz": "H 0.00 0.00 0.00; O -0.38 0.84 0.39; O 0.53 -1.44 -0.34; In -1.41 -0.05 2.19; In 0.12 -0.80 -2.51; In -0.66 2.39 -1.16; O -1.44 0.77 -2.21; O 0.72 -0.32 2.63; In 0.94 1.99 1.67; In 2.05 -1.37 1.28; O 1.32 0.96 -2.29; O -1.83 -1.99 1.35; O -1.71 -2.07 -1.40; O 2.64 1.70 0.33; W -0.58 -3.11 -0.09; O -3.19 0.38 1.07", "formation_energy_eV": {"r²SCAN": 0.42, "HSE06": 0.32, "DD-PBE0": -0.01, "HISS": 0.29, "HSE06, relaxed": 0.27}}], "that_level_with_the_lower_of_H⁻_and_a_hydroxyl_beside_two_trapped_electrons_eV": {"r²SCAN": 0.49, "HSE06": 0.25, "DD-PBE0": -0.1, "HISS": -0.08, "HSE06, relaxed": 0.21}, "methods_agree_on_that_one's_sign": false, "notes": ["The defect was undone at 23 minima of charge +1, and the film gained under 0.05 eV at each."], "run_times": ["rough r²SCAN relaxations of a search, in our DFT code, 166 runs (165 to 166 atoms): 83 to 2,768 s each on 4 vCPUs (AMD EPYC, AMD EPYC 9755, Intel Xeon).", "r²SCAN single points at the search's sites, with the search for lower states, in our DFT code, 5 runs (166 atoms): 41 to 143 s each on one H100.", "r²SCAN relaxation and single point, in our DFT code, 15 runs (165 to 166 atoms): 231 to 847 s each on 8 vCPUs (AMD EPYC, AMD EPYC 9755, Intel Xeon).", "single points in HSE06, DD-PBE0, HISS, with the search for lower states, in our DFT code, 23 runs (165 to 166 atoms): 43 to 83 s each on one H100.", "HSE06 relaxation and single point, in our DFT code, 15 runs (165 to 166 atoms): 24 to 36 s each on one H100.", "single points in r²SCAN, HSE06, DD-PBE0, HISS, with the search for lower states, in our DFT code (165 atoms): 135 s on one H100.", "single points in HSE06, with the search for lower states, in our DFT code (165 atoms): 40 s on one H100.", "the whole cell's rough r²SCAN force constants, by finite differences, in our DFT code, 17 runs (166 atoms): 122 to 243 s each on one H100.", "r²SCAN saddle search and single point, in our DFT code, 8 runs (166 atoms): 316 to 557 s each on 8 vCPUs (AMD EPYC, Intel Xeon).", "HSE06 saddle search and single point, in our DFT code, 8 runs (166 atoms): 37 to 42 s each on one H100.", "the molecule H₂ in each method, in our DFT code (2 atoms): 44 s on one H200.", "r²SCAN force constants by finite differences, in our DFT code, 14 runs (166 atoms): 308 to 1,084 s each on 8 vCPUs (AMD EPYC, AMD EPYC 9755, Intel Xeon)."]}